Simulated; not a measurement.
{"guest": "Cl", "face": "δ-Ni₂Si(100)", "about": "Cl in place of Ni, from the face inwards. That bears on whether it gathers at the face of a growing film of Ni2Si, or is buried in it. The face was cut from the crystal with a = 5.02, b = 3.71, c = 7.04 Å, with Ni outermost.", "method": "Plane-wave PAW DFT in VASP 6.6.1, with its usual datasets at 450 eV. rev-vdW-DF2 made the structures, from the proposals of the learned potential PET-MAD. RPBE, BEEF-vdW and r²SCAN+rVV10 are single points on those, with all lengths scaled to each one's own lattice. The face is an ideal one, in a small cell with no other defect, and energies are electronic unless they say otherwise. The slab is Ni40Si20, 11.9 Å thick with its lowest 24 atoms held, in a cell of 0.52 nm² by 25.6 Å. Its k-mesh is 3×3 for structures and 4×5 shifted for energies, which are extrapolated from a Gaussian smearing of 0.2 eV, and have a dipole correction. The slab's runs have no spin, and each state was tested for a magnet from one start in rev-vdW-DF2. As the clean slab relaxed, an atom moved by 0.44 Å from the ideal cut. Against rev-vdW-DF2's, lengths are +1.2% in RPBE, +0.7% in BEEF-vdW, -0.9% in r²SCAN+rVV10. The guest is counted from HCl less ½ H2, in the gas, and the atom that it replaces from ferromagnetic solid Ni, which needn't be in equilibrium with this compound.", "search": "One Ni atom was replaced in each of 4 of its planes, which belong to 2 unlike sublattices. Energies are compared within each. At each site, PET-MAD relaxed 32 starts up to 1.5 Å off the site, and DFT the lowest one or two that stayed within 2.4 Å of it and left the other atoms on theirs. Any structure in which whole planes of the film had slid was set aside, even if lower, since these values are for the unfaulted film. The guest may be lower between the atoms, on top of the face, or where a neighbour has filled the site, none of which is sought here, and nor is any barrier.", "known_errors": ["Our check against measurements, mostly quoted ones, had only lone atoms in pure metals, with no halogen and only two on a lattice site. It added the interstitials' zero-point energies. For the deepest H's energy against the enthalpy of solution in the bulk, in 14 cases (H), rev-vdW-DF2 was off by a mean 0.11 eV (24% of their mean size), and by 21% in the changes between them, which met our mark. The first figure is 42% in RPBE, 52% in BEEF-vdW and 23% in r²SCAN+rVV10. For the face's state against the deepest, beside the enthalpy of segregation, in 15 cases (C, S, Si and H), rev-vdW-DF2 was off by a mean 0.29 eV (23% of their mean size), and by 56% in the changes between them, which missed our mark. The first figure is 25% in RPBE, 25% in BEEF-vdW and 30% in r²SCAN+rVV10. Those on a lattice site were off by 0.70 eV (50%) and 0.75 eV (79%), against measurements that we had marked beforehand as weak.", "In random samples, the differences between a case's states and tops moved by a mean 0.01 eV (1% of their mean size) and at most 0.10 eV, in 174 cases, with two more k-points each way in rev-vdW-DF2. Lone atoms' formation energies then moved by a mean 0.01 eV (1% of their mean size) and at most 0.14 eV, in 171 cases. The Bader charges' grid wasn't tested.", "Our DFT code, a second code with its own datasets, differed on the energies between states and tops by a mean 0.02 eV (1% of their mean size) and at most 0.14 eV, in 122 cases, and in r²SCAN+rVV10 by a mean 0.02 eV (1% of their mean size) and at most 0.15 eV, in 122 cases. It didn't repeat the formation energies.", "On lattice sites, a larger slab moved those differences in rev-vdW-DF2 by a mean 0.11 eV (13% of their mean size) and at most 0.53 eV, in 18 cases, and the formation energies by a mean 0.09 eV (5% of their mean size) and at most 0.59 eV, in 20 cases.", "Between the atoms, a larger slab moved those differences in rev-vdW-DF2 by a mean 0.08 eV (4% of their mean size) and at most 0.37 eV, in 9 cases, and the formation energies by a mean 0.05 eV (4% of their mean size) and at most 0.20 eV, in 9 cases.", "With three times the starts, on the same potential, 1 of 119 states and 1 of 15 tops were new or over 0.05 eV lower."], "sites": [{"site_under_the_outermost_atoms_Å": 0.0, "sublattice": "A", "the_guest_lies": "beside or over the vacancy, rather than in it", "formation_energy_eV": {"rev-vdW-DF2": -0.56, "RPBE": -0.1, "BEEF-vdW": -0.37, "r²SCAN+rVV10": -0.62, "range": "0.52 eV, 126% of their mean size", "signs": "agree"}, "energy_over_that_at_4.4_Å_eV": {"rev-vdW-DF2": -5.36, "RPBE": -5.52, "BEEF-vdW": -5.59, "r²SCAN+rVV10": -6.1, "range": "0.74 eV, 13% of their mean size", "signs": "agree"}, "in_rev-vdW-DF2": {"move_off_the_site_Å": 2.34, "height_over_the_clean_face's_outermost_atoms_Å": 1.38, "nearest_neighbours_Å": {"Si": [2.29], "Ni": [2.3]}, "bader_charge_e": -0.6, "largest_move_of_a_film_atom_Å": 0.32, "it_and_its_neighbours_Å": "Cl 0.00 0.00 1.38; Si 0.06 -1.16 -0.60; Ni 0.38 1.14 -0.59"}}, {"site_under_the_outermost_atoms_Å": 0.7, "sublattice": "B", "outcome": "No minimum was found with the guest on that site. DFT's starts ended 2 with the guest over 2.4 Å from the site."}, {"site_under_the_outermost_atoms_Å": 3.8, "sublattice": "B", "the_guest_lies": "beside or over the vacancy, rather than in it", "formation_energy_eV": {"rev-vdW-DF2": 4.08, "RPBE": 4.76, "BEEF-vdW": 4.51, "r²SCAN+rVV10": 4.56, "range": "0.68 eV, 15% of their mean size", "signs": "agree"}, "in_rev-vdW-DF2": {"move_off_the_site_Å": 1.54, "height_over_the_clean_face's_outermost_atoms_Å": -2.24, "nearest_neighbours_Å": {"Ni": [2.19, 2.3, 2.3, 2.64, 2.64], "Si": [2.6, 2.6, 2.63, 2.66]}, "bader_charge_e": -0.61, "largest_move_of_a_film_atom_Å": 0.96, "it_and_its_neighbours_Å": "Cl 0.00 0.00 -2.24; Ni 1.91 1.01 -1.86; Ni -1.76 1.47 -2.33; Ni 0.23 -2.29 -2.33; Si 0.33 2.39 -3.22; Si 2.16 -1.08 -3.22; Si -0.46 -0.24 0.34; Ni 0.00 1.96 -0.47; Ni 1.62 -1.11 -0.47; Si -2.00 -1.06 -3.64"}}, {"site_under_the_outermost_atoms_Å": 4.4, "sublattice": "A", "the_guest_lies": "in the site", "formation_energy_eV": {"rev-vdW-DF2": 4.8, "RPBE": 5.42, "BEEF-vdW": 5.22, "r²SCAN+rVV10": 5.48, "range": "0.68 eV, 13% of their mean size", "signs": "agree"}, "in_rev-vdW-DF2": {"move_off_the_site_Å": 0.58, "height_over_the_clean_face's_outermost_atoms_Å": -3.84, "nearest_neighbours_Å": {"Ni": [2.34, 2.34, 2.36, 2.4], "Si": [2.61, 2.61, 2.64, 2.77, 2.78]}, "bader_charge_e": -0.58, "largest_move_of_a_film_atom_Å": 0.56, "it_and_its_neighbours_Å": "Cl 0.00 0.00 -3.84; Ni 1.80 -1.13 -2.86; Ni 0.08 2.12 -2.86; Ni -0.57 -0.30 -1.57; Ni -2.12 -1.12 -3.65; Si -0.26 -2.40 -2.84; Si -2.13 1.14 -2.84; Si 2.27 1.20 -3.21; Si 1.56 -1.32 -5.72; Si -0.21 2.03 -5.72"}}], "doubts": ["Some of these results are doubtful; see the notes after them."], "notes_on_the_results": {"doubts": ["The clean slab may be a magnet, as its test with spin gave no usable energy.", "The state at 0.0 Å isn't the lowest that was found. A structure with the guest over 2.4 Å from the site lies 0.18 eV lower, in rev-vdW-DF2 on the structures' mesh, and such structures weren't sought for themselves.", "The state at 4.4 Å isn't the lowest that was found. A structure with one of the film's atoms moved by over 1.5 Å lies 0.86 eV lower, in rev-vdW-DF2 on the structures' mesh, and such structures weren't sought for themselves."]}, "run_times": ["rev-vdW-DF2 single points on a crystal at several volumes in VASP, 2 runs (1 to 12 atoms): 356 to 1,033 s each on 16 vCPUs (AMD EPYC).", "RPBE single points on a crystal at several volumes in VASP, 2 runs (1 to 12 atoms): 41 to 621 s each on 16 vCPUs (AMD EPYC).", "BEEF-vdW single points on a crystal at several volumes in VASP, 2 runs (1 to 12 atoms): 380 to 1,097 s each on 16 vCPUs (AMD EPYC).", "r²SCAN+rVV10 single points on a crystal at several volumes in VASP, 2 runs (1 to 12 atoms): 106 to 1,146 s each on 16 vCPUs (AMD EPYC).", "a search with the learned potential PET-MAD, 5 runs (60 atoms): 59 to 119 s each on 16 vCPUs (AMD EPYC).", "rev-vdW-DF2 relaxation of a slab in VASP, with the learned potential PET-MAD choosing the steps, 12 runs (60 atoms): 513 to 2,236 s each on 16 vCPUs (AMD EPYC, Intel Xeon).", "rev-vdW-DF2 single point on a slab in VASP, with Bader's charges by critic2, 4 runs (60 atoms): 460 to 758 s each on 16 vCPUs (AMD EPYC, Intel Xeon).", "RPBE, BEEF-vdW and r²SCAN+rVV10 single points on a slab in VASP, 4 runs (60 atoms): 2,870 to 3,356 s each on 16 vCPUs (AMD EPYC, Intel Xeon).", "rev-vdW-DF2 test for spin in VASP, 4 runs (60 atoms): 4,168 to 7,241 s each on 16 vCPUs (AMD EPYC, Intel Xeon).", "rev-vdW-DF2 relaxation of a molecule, and its single points in four functionals, in VASP, 2 runs (2 atoms): 132 to 182 s each on 16 vCPUs (AMD EPYC)."]}